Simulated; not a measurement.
{"formula": "Co3(AsO4)2", "space_group": "I-4", "property": "band gap", "method": {"name": "HSE06, without phonons or spin–orbit coupling", "program": "dft", "known_error": "In our tests on 44 magnetic insulators of 3d metals, HSE06 missed the measured gap, mostly an edge of absorption, by 0.7 eV on average, and was usually too wide."}, "notes": ["The least direct gap is taken within one spin.", "HSE06's band edges were sought on its k-mesh, at points where the ground state's bands lie at or near their edges, and where its own levels pointed to a narrower gap. So a place that symmetry doesn't fix is usually taken from those bands, and is only rough.", "Excitations within a partly filled d shell can absorb light far below this gap.", "Coordinates of k are in the reciprocal axes of the conventional cell.", "The remaining notes are on the crystal's structure and ground state.", "r²SCAN+U can choose the wrong magnetic order, or give one to a crystal that really has none."], "caution": "The crystal's structure or ground state is in some doubt; see the notes after the results.", "structure": {"cell": {"a": 6.885, "c": 18.664}, "sites": [["Co", "2a", 0, 0, 0], ["Co", "4e", 0, 0, 0.2729], ["Co", "4f", 0, 0.5, 0.0226], ["Co", "8g", 0.2463, 0.2459, 0.3734], ["As", "2b", 0, 0, 0.5], ["As", "2c", 0, 0.5, 0.25], ["As", "8g", 0.1546, 0.7535, 0.8741], ["O", "8g", 0.0043, 0.2732, 0.9467], ["O", "8g", 0.0103, 0.2045, 0.8086], ["O", "8g", 0.0421, 0.2715, 0.0995], ["O", "8g", 0.0504, 0.2192, 0.6423], ["O", "8g", 0.0461, 0.292, 0.2953], ["O", "8g", 0.0583, 0.2091, 0.4567]], "relaxed_in": "r²SCAN+U (U = 2.3 eV on Co)", "starting_structure": "a calculated one from the Materials Project"}, "values": {"band_gap_eV": 3.47, "gap_type": "between opposite spins", "valence_top_at": "near k = (0.06, 0.5, 0.17)", "conduction_bottom_at": "Γ", "least_direct_gap_eV": 3.49, "least_direct_gap_at": "Γ", "sizes_of_the_largest_moments_within_atomic_spheres_μB": {"Co": 2.66}}, "ground_state": {"method": "r²SCAN+U", "program": "dft", "energy_above_hull_meV_per_atom": 13, "band_gap_eV": 2.54, "magnetic_order": "ferrimagnetic", "kind_of_order_is_decided_in_this_method": false}, "notes_on_the_results": {"notes": ["The valence top is in the minority spin, and the conduction bottom in the other.", "The remaining notes are on the crystal's structure and ground state.", "The crystal lies 13 meV per atom above another structure of this formula, one from the Materials Project in space group P2_1/c.", "The magnetic order is undecided, since the lowest states are too close to rank with confidence."]}, "run_times": {"this_property": ["HSE06 single point with band energies (39 atoms, 3×3×3 k-mesh, bands at 7 k-points, spin-polarised): 7.2 min on 32 vCPUs (Intel Xeon)."]}}